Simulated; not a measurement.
{"formula": "HgAl2Se4", "space_group": "I-4", "property": "point defect", "of": {"defect": "F on Se's site"}, "method": {"name": "r²SCAN supercell at one k-point, searched from several starting structures in PBEsol, corrected for its size, and set against HSE06's band edges", "program": "VASP 6.6.1, with our DFT code for the band edges and the permittivity, and pydefect 0.10.1 for the correction"}, "notes": ["Charges from +1 to −1 were calculated, in a supercell of 56 atoms whose images lie 11.6 Å apart. There, at one mean-value k-point, away from Γ, VASP relaxed eleven defect structures with PBEsol, and then, with r²SCAN, the best at each charge that the defect held. A relaxation stops, often at its first step in the second functional, once it is predicted to gain under 4 meV more in the first or 8 meV in the second, and that gain is counted. One that runs out of steps may have up to 50 meV left. The size correction (after Kumagai and Oba) uses a static permittivity of 10.0 to 11.5 by axis.", "The remaining notes are on the crystal's structure and ground state.", "The gap in r²SCAN is typically 20 to 30% too narrow, by our tests.", "With spin–orbit coupling a gap in r²SCAN is usually too narrow, so it needn't be nearer the real one than the gap without."], "caution": "Some of these results are doubtful; see the notes after them.", "values": {"host_band_gap_eV": 2.41, "stable_charges": [1, -1], "transition_levels": [{"charges": "+1/-1", "above_valence_band_eV": 1.83, "below_conduction_band_eV": 0.58}], "formation_energy_with_fermi_level_at_valence_band_top_eV": {"+1": -0.2, "-1": 3.45}, "formation_energy_with_fermi_level_in_mid_gap_eV": 1.0, "growth_for_these_energies": {"favours_the_defect": "most", "chemical_potentials_from_elements_at_0_K_eV": {"F": -4.71, "Se": -0.77}, "in_equilibrium_with": ["elemental Hg", "solid Al₂Se₃ from the Materials Project", "solid AlF₃ from the Materials Project"]}}, "structure": {"cell": {"a": 5.811, "c": 10.819}, "sites": [["Hg", "2a", 0, 0, 0], ["Al", "2b", 0, 0, 0.5], ["Al", "2c", 0, 0.5, 0.25], ["Se", "8g", 0.2279, 0.2307, 0.6377]], "relaxed_in": "r²SCAN", "starting_structure": "a measured one from the Crystallography Open Database"}, "ground_state": {"method": "r²SCAN", "program": "our DFT code", "energy_above_hull_meV_per_atom": 0, "magnetic_order": "none"}, "notes_on_the_results": {"notes": ["Aligned by the mean electrostatic potential, HSE06's valence-band top lies 0.31 eV below r²SCAN's, and its conduction-band bottom 0.17 eV above r²SCAN's, whose gap is 1.93 eV with the supercell's settings. These values leave out spin–orbit coupling, which narrows the ground state's gap by 0.12 eV. Unless it is said below, a deep level stays put while those edges move, so its depth changes by that edge's shift.", "The level (+1/−1) takes more than one electron at once (negative U), and there the charge 0 lies 0.11 eV higher with its electron self-trapped (and its self-interaction taken out).", "At a charge of +1, it has 2 Al at 1.87 Å, where Se had 2 Al at 2.40 Å and 1 Hg at 2.68 Å (of which 1 Hg is now 3.91 Å away), and lies 1.0 Å off the site. At a charge of −1, it has 2 Al at 1.78 to 1.92 Å, where Se had 2 Al at 2.40 Å and 1 Hg at 2.68 Å (of which 1 Hg is now 2.90 Å away), and lies 1.3 Å off the site, and one Hg atom has moved 1.0 Å towards the defect's site.", "The following capture's numbers are only for information, and aren't settled, since one of its two states is never stable. At a charge of 0 the defect can capture a hole from the valence-band top, which frees 1.94 eV. The atoms then move, by 13.3 amu^½ Å in mass-weighted distance, and give 0.88 eV to phonons, so the emission peaks at 1.06 eV. Of that relaxation, 0.09 eV is the correction for the cell's size, mostly for the ions' polarisation beyond it. The motion and its forces are only those within the cell. By the forces that set off that motion, the phonons' mean energy is 16 meV, and so the Huang–Rhys factor is 54. That makes the band 0.28 eV wide at half its height in the cold, and 0.51 eV at 300 K. The two states' parabolas cross 0.32 eV up, which is the classical barrier to capture without light. Any error in HSE06's gap passes into these energies. This capture is at the level (+1/0), 1.94 eV above the valence-band top and 0.47 eV below the conduction-band bottom. That isn't among the levels above, since the state at a charge of 0 misses being stable by 0.11 eV where it comes nearest. In that state the electron traps itself. 41% of its orbital is on one Hg, with 39% in all on three Se nearby. The Hg's 3 bonds to Se, of 2.56 to 2.64 Å, lengthen by 0.21 Å. The Hg moves 0.94 Å relative to those neighbours.", "With the Fermi level at the valence-band top, the formation energy is 1.74 eV at a charge of 0. By these runs that charge is never stable.", "F₂ is taken as no richer than at 1000 K and 1 bar, and all else is at 0 K. With the Fermi level less than 0.20 eV above the valence-band top its energy is below zero, so it would form until it had pushed the Fermi level back.", "Only the nearest neighbours are listed, so longer bonds may be left out. HSE06 often makes so wide a gap too narrow, by a few tenths of an eV or, in the widest, by over 2 eV, so levels may lie further from one edge or both than is given, and one just inside the true gap may be missed. The edges' error also passes into the formation energies of charged states, and of those with a shallow or localised carrier.", "The remaining notes are on the crystal's structure and ground state.", "Learned potentials relaxed some other structures of this formula and put them higher, and DFT didn't calculate them, so one may still be lower."], "on_the_method": {"known_error": "Twenty donors' levels were 0.15 eV from measured ones on average, but the seven deeper than 0.1 eV were 0.4 off and the worst 1.4; formation energies were 0.5 eV off for Schottky and Frenkel pairs, nearly all in halides, and a like calculation of neutral oxygen vacancies was 0.8 eV off."}}, "run_times": {"this_property": ["Our DFT code, r²SCAN single point (7 atoms, 4×4×4 k-mesh): 8 s on 4 vCPUs (Intel Xeon).", "Our DFT code, HSE06 single point with band energies (7 atoms, 4×4×4 k-mesh, bands at 1 k-point): 36 s on 16 vCPUs (Intel Xeon).", "Our DFT code, r²SCAN single point with band energies (7 atoms, 5×5×5 k-mesh, bands at 4 k-points): 9 s on 4 vCPUs (Intel Xeon).", "Our DFT code, r²SCAN DFPT Γ-point phonons, permittivity and Born charges with their ground state (7 atoms, 75 k-points, 7×7×7 k-mesh for the density and further k-points of its own for the field's response): 49 s on 16 vCPUs (AMD EPYC).", "pydefect, finite-size charge corrections, 14 runs: 2 to 3 s each on 4 vCPUs (AMD EPYC), summing to 30 s.", "Its runs, timed or not, include those on the perfect crystal, and any on an element, but not those behind its hull of competing phases."]}}